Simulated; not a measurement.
{"formula": "SnS", "space_group": "Pnma", "property": "relaxed structure and ground state", "method": {"name": "PBE0", "program": "dft", "in_general": "The crystal is relaxed with density functional theory in a plane-wave PAW code, using PBE0, a hybrid functional with a quarter of exact exchange, with spin. DFT starts from a learned potential's guess (PET-MAD or PET-OMat) where that lies near the starting structure, and from the starting structure too where the guess goes far. A few collinear magnetic orders are tried wherever a moment survives, and the relaxation keeps the starting symmetry unless such an order lowers it. All this is at 0 K, for perfectly ordered crystals, without zero-point energy, spin–orbit coupling, a Hubbard U or long-range dispersion forces. Here r²SCAN relaxes each crystal first and searches its magnetic orders. PBE0 then relaxes it again on a coarser k-mesh, and its energy is corrected to the usual mesh by the change that r²SCAN shows between the two. In HSE06, where we tested it, that leaves an error of about 2 meV per atom in an insulator, and up to 20 in a metal. Where both functionals give a crystal no moments and a gap of over 0.15 eV, and r²SCAN shows that the coarser mesh displaces its structure, that is corrected in the same way."}, "values": {"volume_Å3_per_atom": 25.28, "density_g_per_cm3": 4.95, "formation_energy_eV_per_atom": -0.445, "band_gap_eV": 1.93, "least_direct_gap_eV": 2.3, "magnetic_order": "none"}, "structure": {"cell": {"a": 11.392, "b": 3.975, "c": 4.466}, "sites": [["Sn", "4c", 0.1225, 0.25, 0.1297], ["S", "4c", 0.3478, 0.25, 0.0134]], "relaxed_in": "PBE0", "starting_structure": "a measured one from the Crystallography Open Database", "before_relaxation": {"space_group": "Pnma", "cell": {"a": 11.2, "b": 3.987, "c": 4.334}, "sites": [["Sn", "4c", 0.1194, 0.25, 0.1198], ["S", "4c", 0.3508, 0.25, 0.0207]]}}, "measured": ["Measured at an unlisted temperature: a = 11.200 Å, b = 3.987 Å and c = 4.334 Å (Zeitschrift für Kristallographie 148, 295, 1978; COD 8104281). The relaxed volume is 4.5% larger. In the measured cell, the relaxed fractional coordinates put every atom within 0.06 Å of its measured place."], "notes_on_the_results": {"notes": ["Relaxed SnS: space group Pnma, 8 atoms in the primitive cell, 25.28 Å³ per atom, 4.95 g/cm³", "Neighbours: Sn has 3 S (1 at 2.62 and 2 at 2.65 Å) [SnS₃ trigonal pyramid]. S has 3 Sn (1 at 2.62 and 2 at 2.65 Å). The shortest Sn–Sn distance is 3.62 Å.", "The strongest bonds, judged by their lengths, form layers, and the shortest contact between those is Sn–S at 3.51 Å.", "Formation energy: −0.445 eV per atom, from grey Sn (space group Fd-3m) and orthorhombic S₈ (space group Fddd).", "Magnetism: no moments.", "r²SCAN had relaxed the crystal to 25.53 Å³ per atom.", "Band gap (PBE0): 1.93 eV, indirect, from a point near k = (0, 0, 0.46) to a point near k = (0, 0.33, 0). The least direct gap is 2.30 eV, at a point near k = (0, 0.33, 0). On this structure r²SCAN's gap is 1.17 eV, and its least direct gap is 1.47 eV. Here k is in the reciprocal axes of the conventional cell."]}, "run_times": {"this_calculation": ["r²SCAN single point, 3 runs (8 atoms): from 6 s (24 k-points) to 32 s (50 k-points, spin-polarised) on 4 vCPUs (AMD EPYC), summing to 54 s.", "r²SCAN relaxation (8 atoms, 50 k-points, 9 steps): 57 s on 4 vCPUs (AMD EPYC).", "r²SCAN relaxation (8 atoms, 192 k-points, 8 steps): 45 s on 16 vCPUs (AMD EPYC).", "PBE0 relaxation (8 atoms, 24 k-points, 8 steps): 4.2 min on 16 vCPUs (AMD EPYC).", "r²SCAN single point with band energies, 3 runs (8 atoms, 50 k-points): from 6 s (bands at 6 k-points) to 15 s (bands at 91 k-points) on 4 vCPUs (AMD EPYC), summing to 31 s.", "PBE0 single point with band energies (8 atoms, 72 k-points, bands at 6 k-points): 93 s on 16 vCPUs (AMD EPYC).", "Together these used 1.9 vCPU-hours."]}}